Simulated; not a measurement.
{"formula": "MnIn2HfO6", "space_group": "R3", "property": "orbital make-up of the electronic states", "method": {"name": "r²SCAN+U (U = 1.7 eV on Mn), with Löwdin's projections of the states", "program": "our DFT code", "known_error": "In our tests on eleven compounds of Cr to Ni, VASP's U, which acts on other orbitals than our DFT code's, gave the d states 1 to 9 points more of the valence edge, in one made the lowest empty state another band's, and moved the d states' centre up by up to 0.4 eV and the anion's p down by up to 0.6 in the five where those were compared, while another choice of orbitals often changes a share by 10 to 60% of itself."}, "notes": ["Our DFT code projects the states on free atoms' orbitals, made orthogonal by Löwdin's method, and our own script averages over energy, so counts and shares are approximate.", "A shell's centre is the mean energy of the middle 80% of its filled states, over all its element's atoms, and its marks are the means around their 10% and 90% points. Its count includes its share of the bonds, so a formally empty shell has one too.", "What a shell has below the lowest energy that is counted, as in the 2s bands of N, O and F, is left out, so its count can be short.", "Energies are from the valence-band top, and states are counted down to −12 eV, or −17 for In 5s. A shell may have gaps between its marks, so its centre is a mean and needn't be a level. Weight in a distant band can pull a mark far out, and the centre too.", "The U lowers the filled states of the shell that it acts on and raises the empty ones, so these figures depend on its size.", "The shares of the highest filled and the lowest empty state are means over any states that are degenerate with them. Those within 0.3 eV can differ, since a flatter band nearby can outweigh that state.", "These states are calculated without spin–orbit coupling, which would split Hf 5d and In 5p.", "The remaining notes are on the crystal's structure and ground state.", "In our tests on oxides of divalent Mn or Ni, the gap in r²SCAN with a U was mostly too narrow, by up to 1.8 eV.", "r²SCAN+U can choose the wrong magnetic order, or give one to a crystal that really has none."], "caution": "Some of these results are doubtful; see the notes after them.", "structure": {"cell": {"a": 5.455, "c": 14.554}, "sites": [["Mn", "3a", 0, 0, 0], ["In", "3a", 0, 0, 0.2176], ["In", "3a", 0, 0, 0.718], ["Hf", "3a", 0, 0, 0.5068], ["O", "9b", 0.0003, 0.71, 0.6082], ["O", "9b", 0.0183, 0.3653, 0.7789]], "relaxed_in": "r²SCAN+U (U = 1.7 eV on Mn)", "starting_structure": "a calculated one from the Alexandria database"}, "values": {"filled_shells": {"Mn 3d": {"electrons_per_atom": 5.2, "centre_eV": -2.07, "lower_mark_eV": -4.5, "upper_mark_eV": -0.1}, "In 5s": {"electrons_per_atom": 0.5, "centre_eV": -5.89, "lower_mark_eV": -6.8, "upper_mark_eV": -3.4}, "In 5p": {"electrons_per_atom": 0.7, "centre_eV": -4.24, "lower_mark_eV": -5.5, "upper_mark_eV": -2.5}, "Hf 5d": {"electrons_per_atom": 1.7, "centre_eV": -4.24, "lower_mark_eV": -6.2, "upper_mark_eV": -2.2}, "O 2p": {"electrons_per_atom": 5.0, "centre_eV": -3.19, "lower_mark_eV": -5.4, "upper_mark_eV": -1.6}}, "shares_within_0.3_eV_of_the_valence_band_top_percent": {"Mn 3d": 50, "O 2p": 42, "Hf 5d": 3, "In 5p": 1, "the rest": 4}, "shares_within_0.3_eV_of_the_conduction_band_bottom_percent": {"In 5s": 36, "O 2p": 14, "In 5p": 3, "the rest": 47}, "shares_of_the_highest_filled_state_percent": {"Mn 3d": 48, "O 2p": 47, "Hf 5d": 2, "the rest": 3}, "shares_of_the_lowest_empty_state_percent": {"In 5s": 37, "O 2p": 10, "the rest": 51}}, "ground_state": {"method": "r²SCAN+U", "program": "our DFT code", "energy_above_hull_meV_per_atom": 57, "magnetic_order": "antiferromagnetic"}, "notes_on_the_results": {"notes": ["The rest of the states lies in shells that aren't named, such as most elements' outer s, or in no orbital, as between the atoms. At the conduction-band bottom it is so large that the named shells are a poor description. Most metals' empty p shells aren't projected on, so their neighbours' counts and shares take in part of that weight."]}, "run_times": {"this_property": ["Our DFT code, r²SCAN+U single point with density of states (20 atoms, 6×6×6 k-mesh, 12×12×12 k-mesh for the density of states, spin-polarised): 2.5 min on 16 vCPUs (AMD EPYC)."]}}